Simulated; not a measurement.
{"formula": "VNi2Pt2", "space_group": "C2/c", "property": "magnetic ground state among collinear orders", "method": {"name": "r²SCAN", "program": "dft", "known_error": "On metals of V to Ni other than oxides and halides in our tests, it told rightly whether a magnet has a net moment or is an antiferromagnet in 82 of 96, made strong magnets' net moments 14% too large on average, and gave moments to 13 of 22 that have no magnetic order. Its competing phases and elements may have used any of our builds. Put on one zero, their energies agreed within 0.13 meV per atom in nine of ten, but about one magnetic run in fifty ended in another state."}, "notes": ["The moments are spins alone, and a site's is that within a sphere whose radius is about 0.4 of its atom's shortest bond.", "The values with spin–orbit coupling rest on a further run, with no atom moved and the spins started along c. All the others leave it out.", "The polarisation is averaged over about 0.1 eV, and is negative since it favours the spin of the negative moments.", "Moments that are too large can reverse the polarisation's sign, as they do in iron.", "In our tests r²SCAN made most magnetic metals' net moments too large, a few by over half. A weak moment can be several times too large, and even a large one may not be real."], "caution": "Some of these results are doubtful; see the notes after them.", "structure": {"cell": {"a": 9.014, "b": 4.559, "c": 6.712, "beta": 111.12}, "sites": [["V", "4e", 0, 0.1835, 0.25], ["Ni", "8f", 0.0944, 0.3464, 0.9443], ["Pt", "8f", 0.1884, 0.1577, 0.6462]], "relaxed_in": "r²SCAN", "starting_structure": "a calculated one from the Alexandria database"}, "values": {"magnetic_order": "ferrimagnetic", "kind_of_order_is_decided_in_this_method": false, "net_moment_μB_per_formula_unit": 0.01, "magnetisation_T": 0.001, "site_moments_μB": {"V": -0.26, "Ni": 0.13}, "spin_polarisation_at_fermi_level_percent": -10, "with_spin_orbit": {"sizes_of_spin_moments_μB": {"V": 0.0}}, "without_it_on_the_same_k_points": {"sizes_of_spin_moments_μB": {"V": 0.15}}}, "ground_state": {"method": "r²SCAN", "program": "dft", "energy_above_hull_meV_per_atom": 77}, "notes_on_the_results": {"notes": ["The magnetic order is undecided, since the lowest states are too close to rank with confidence. The values are for one of them. Spins are opposed in all of the Ni–V pairs at 2.49 Å and in none of the Ni–Ni pairs at 2.52 Å. DFT often gives a metal weak moments that the real one lacks, so this one's may not be real.", "This is the lowest state found from 11 collinear starts. With the full k-points, and relaxed only where that promised a gain, the best other state, which has no moments, lies within 0.1 meV per V or Ni atom of it.", "The moments vanish in a run with spin–orbit coupling, so the magnetic order that is given may exist only without it."]}}